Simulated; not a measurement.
{"formula": "MgAg2ZnAl", "space_group": "P3m1", "property": "optical response and colour of a metal", "method": {"name": "r²SCAN", "program": "dft", "known_error": "In our tests on 21 metals, its reflectance near 633 nm missed the measured one by 4 percentage points in the median, but by 19 to 28 in copper, TiN and AuAl₂, and in an earlier test by 38 in VN."}, "notes": ["The spectrum is that of independent particles, without local fields or spin–orbit coupling. The free electrons' damping isn't calculated, but taken as 0.1 eV. The transitions between bands are smeared by 0.1 eV, and their lifetimes, which would smooth peaks and dips, are left out.", "A reflectance is a flat surface's at normal incidence, and the colour is that of its mirror reflection in daylight. They and ε are means over polarisations. The film is free-standing and has that mean ε, and the sunlight is AM1.5G. The sphere is far smaller than the wavelength, and a value for a range is a mean over photon energy. The dip is the lowest clear local minimum from 390 to 750 nm, and its place is only rough.", "r²SCAN puts the filled d bands of Ag too high, so any transitions from them begin too low, in a true metal by some tenths of an eV.", "The lowest plasmon is taken as the first energy at which ε₁ rises through zero with an ε₂ under 2, or under 5 if that zero is sharp. The strongest peak of energy loss can lie far higher. Over 8 eV ε₁ often grazes zero, so the plasmon can be many eV wide, and another zero could have counted. Its energy hasn't been tested against measurement."], "structure": {"cell": {"a": 4.48, "c": 5.236}, "sites": [["Mg", "1a", 0, 0, 0], ["Ag", "1b", "1/3", "2/3", 0.1664], ["Ag", "1c", "2/3", "1/3", 0.8648], ["Zn", "1b", "1/3", "2/3", 0.6543], ["Al", "1c", "2/3", "1/3", 0.3773]], "relaxed_in": "r²SCAN", "starting_structure": "a calculated one from the Alexandria database"}, "values": {"unscreened_plasma_energy_of_free_electrons_eV": 6.76, "least_unscreened_plasma_energy_over_polarisations_eV": 6.7, "polarisation_of_plasmon_and_onset": "none, as they are those of the mean ε", "lowest_plasmon_eV": 9.82, "interband_onset_eV": null, "reflectance_percent": {"450 nm": 59, "550 nm": 56, "633 nm": 46, "650 nm": 44}, "permittivity_at_633_nm": {"ε1": 8.2, "ε2": 16}, "dip_in_reflectance": {"wavelength_nm": 730, "reflectance_percent": 35}, "interband_ε2": {"0.5 eV": 10, "0.75 eV": 22, "1 eV": 13, "1.25 eV": 9.4, "1.5 eV": 5.9, "2 eV": 17, "3 eV": 19, "5 eV": 3.2}, "colour_CIELAB": {"L*": 78, "a*": -4, "b*": -5, "C*": 6}, "sunlight_absorbed_by_an_opaque_piece_percent": 35, "daylight_through_a_10_nm_film_percent": 20, "width_of_hyperbolic_range_eV": 0.0, "absorption_of_a_small_sphere_in_water_um2_per_um3": {"400 to 700 nm": 12, "700 to 1350 nm": 9.1}, "mean_interband_ε2_from_800_to_2500_nm": 13}, "ground_state": {"method": "r²SCAN", "program": "dft", "energy_above_hull_meV_per_atom": 71, "magnetic_order": "none"}, "notes_on_the_results": {"notes": ["The free electrons' plasma energy is 6.76 eV (6.7 across c and 6.9 along c). The mean ε₁ first rises through zero at 1.67 eV, but with an ε₂ of 7.6 that is too damped to count as a plasmon. The lowest zero that is sharp, or has little loss, is the plasmon at 9.82 eV. By axis, the lowest plasmons are: none under 8 eV (a zero at 1.70 eV is too damped) across c and 1.64 eV along c.", "Up to 8 eV, the mean ε₂ of the transitions between bands has local peaks of 23 at 0.7 eV and 24 at 2.2 eV. It is already over 1 at 0.3 eV, the lowest energy that is looked at, so no onset is given. A clear window, in which it stays under 1 just above the plasmon, is looked for only where the plasmon lies under 5 eV.", "At 633 nm, depending on the polarisation, it reflects 45% across c and 48% along c, a contrast of 3 points.", "Between 0.5 and 5 eV, a small sphere of it in water absorbs with its most prominent peak at 1.59 eV, where its cross-section for each volume is 28 μm² per μm³ and ε is −3.2 + 3.6i for the polarisation that absorbs most. By 5 eV that cross-section has risen further, to 162. The sphere's plasmon needs ε₁ near −3.5 and a small ε₂.", "From 2.25 eV to 2.31 eV, ε₁ is negative for one polarisation and positive for another, and that is the widest of several such stretches. But to count as hyperbolic it has to be larger in size than ε₂ in both, and no such range is 0.05 eV wide. Within that stretch it comes nearest at 2.27 eV, where ε is 1.2 + 20i across c and −1.5 + 33i along c."]}, "run_times": {"this_property": ["r²SCAN single point with independent-particle optics (5 atoms, 900 k-points, 61 bands, k·p interpolation between the k-points): 58 s on 4 vCPUs (AMD EPYC)."]}}